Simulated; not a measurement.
{"material": "amorphous SiO₂/largely crystalline HfO₂ with an oxide layer of 75% In and 25% Ca", "family": "dipole layers between amorphous silica and largely crystalline hafnia", "design": {"dopant": "Ca", "codopant": "In", "share": 75}, "added_cations_1e14_per_cm2": {"Ca": 1.81, "In": 5.44}, "method": "Learned potentials made this structure. NEP89 quenched the two films, and PET-MAD relaxed them, and then, with every mass set to 25 u, melted the middle of the stack at 5000 K, held it at 3200 K for 4.5 ps, cooled it to 1400 K in 9 ps and then to 100 K, and relaxed it. r²SCAN at 500 eV (PAW, Γ point, dipole correction) then relaxed it for up to 12 steps, towards 0.12 eV/Å. Atoms tagged 0 stayed where the potentials put them, and those tagged 2 moved as one body. The undoped stacks' and crystalline oxides' values were calculated beforehand in the DFT code, with the same PAW files. A threshold shift is the vacuum step of a blank, which is the same stack with a layer of HfO₂, less this stack's.", "check_against_measurements": "This method missed its check: for six elements, differences between mean shifts were 0.32 V off, where 0.25 was allowed and predicting no change gives 0.44. That supports a large change's direction, and not its size. The other quantities are unchecked. No measured shift was compared for Ca. No measured shift was compared for In.", "limits": "There is no silicon channel, gate metal or fixed charge, and the layer was put at the interface by hand. The potentials have no explicit long-range electrostatics. PET-MAD's energies favour large dipoles more than r²SCAN's do, so it probably exaggerates differences between layers. The slab's free faces can set its gap. The melt's height is fixed by an assumed volume for each oxide, which the added thickness mostly repeats.", "note": "This is one small glass. Its step scatters from glass to glass by 0.6 to 1.2 V, depending on the layer, so only the mean of many is a prediction. A state's shares are as the DFT code divides it among the atoms, and another division would give other shares.", "zero_of_the_shifts": "The blank only adds HfO₂ to HfO₂, which should shift nothing, yet its vacuum step lies 0.26 ± 0.05 V from that of the stack with no layer, for an unknown cause. So the zero of these shifts is unsure by about that much, and those from the blank were mostly more negative than the measured ones.", "threshold_shift_of_all_cells_V": {"mean": -0.485, "standard_error": 0.079, "cells": 127, "mean_from_the_stack_with_no_layer": -0.219}, "r2SCAN": {"vacuum_step_hafnia_less_silica_eV": -2.663, "slab_gap_eV": 2.658, "highest_filled_state_shares": {"O": 0.95, "Si": 0.04, "Hf": 0.0, "In": 0.01, "Ca": 0.0}, "lowest_empty_state_shares": {"O": 0.56, "Si": 0.03, "Hf": 0.06, "In": 0.33, "Ca": 0.02}, "threshold_shift_V": 0.735, "largest_force_left_eV_per_angstrom": 0.104, "dopants": {"Ca": {"effective_coordination_number": 4.52, "oxygen_bond_angstrom": 2.342, "share_of_its_oxygens_on_Si": 0.44, "share_of_its_oxygens_on_Hf": 0.67}, "In": {"effective_coordination_number": 4.59, "oxygen_bond_angstrom": 2.115, "share_of_its_oxygens_on_Si": 0.5, "share_of_its_oxygens_on_Hf": 0.5}}, "Si_O_Si_bridges": 42, "oxygens_on_one_Si": 12, "O_O_bonds": 0}, "structure_from_the_learned_potentials": {"cell_angstrom": [10.5, 10.5, 29.0], "elements": "O O O O Si O O Si Si Si O O Si O O O O Si Si O O O O O Si Si O Si O O O O O Si Si Si O Si Si Si Si O O O O O O Si O O O O O O O O O O Si Si Si O O Si O O Si O O O Si O O O O O Hf O O Hf O O O O Hf O O O O O O O Hf O Hf O Hf O O Hf O O Hf Hf Hf Hf O Hf Hf O O Hf O O Hf O O O O O O Hf Hf O Hf O O O O O Hf Hf Hf O O Hf O Hf O O Hf O O O O O In O O O O O In In O O O Ca O In In Ca In", "tags": "1011010000011000100100010110010101111111100011011001010111101110100100012111122221221221111122111222111211122112121221212111211212122222122112221111111111111111111", "positions_angstrom": [[2.727, 7.142, 10.024], [8.428, 9.501, 7.46], [1.272, 2.447, 9.647], [1.53, 3.588, 12.077], [6.46, 1.243, 5.983], [6.139, 1.522, 14.664], [7.334, 5.438, 5.7], [0.918, 10.482, 6.498], [5.293, 10.36, 8.228], [8.407, 6.592, 6.159], [3.147, 2.494, 6.066], [2.802, 5.765, 12.838], [5.154, 2.083, 13.507], [2.041, 4.934, 6.037], [6.105, 4.55, 7.95], [6.341, 0.931, 7.576], [5.279, 0.198, 9.798], [0.314, 2.493, 8.31], [7.405, 8.448, 8.155], [2.318, 9.649, 9.975], [0.814, 1.424, 7.22], [8.409, 8.034, 5.328], [5.873, 8.886, 7.767], [6.461, 6.298, 11.224], [0.693, 5.272, 6.904], [6.013, 1.47, 10.481], [5.567, 1.563, 12.027], [3.574, 0.929, 6.112], [9.287, 2.164, 8.703], [4.315, 4.909, 10.238], [3.861, 0.274, 7.587], [4.877, 8.334, 10.494], [2.281, 0.068, 5.6], [0.806, 9.458, 9.34], [3.272, 8.501, 10.728], [1.371, 5.185, 12.254], [5.509, 6.721, 13.879], [1.228, 6.706, 9.656], [9.154, 1.294, 10.083], [9.403, 5.681, 14.333], [2.083, 1.033, 13.627], [7.872, 6.982, 7.651], [10.147, 10.115, 5.549], [5.003, 0.852, 5.314], [0.157, 5.452, 13.322], [0.258, 8.002, 9.79], [0.218, 3.897, 7.569], [6.908, 7.669, 13.754], [1.63, 1.082, 12.068], [9.927, 5.966, 6.133], [1.153, 6.205, 8.132], [6.823, 8.551, 12.393], [7.592, 0.254, 5.323], [5.554, 2.763, 9.652], [3.555, 4.084, 8.077], [7.607, 1.114, 10.438], [3.062, 8.658, 12.299], [8.072, 6.485, 13.81], [0.968, 2.322, 11.251], [6.264, 4.364, 6.318], [6.38, 7.864, 10.932], [10.153, 0.005, 9.855], [0.801, 5.661, 10.812], [4.898, 4.13, 8.991], [9.842, 2.131, 11.325], [6.743, 2.852, 5.869], [3.355, 4.049, 6.451], [8.674, 4.229, 14.684], [0.94, 9.397, 7.702], [4.732, 4.597, 5.763], [8.635, 9.6, 5.851], [7.41, 8.409, 9.782], [4.512, 9.561, 21.871], [8.442, 9.625, 17.978], [2.58, 7.794, 20.103], [3.056, 4.43, 16.268], [9.663, 4.401, 18.284], [7.281, 0.814, 23.631], [1.983, 9.559, 21.665], [0.741, 2.561, 23.253], [7.281, 7.817, 23.643], [0.688, 4.159, 19.605], [7.281, 4.31, 23.637], [4.838, 4.315, 23.68], [4.501, 0.87, 18.212], [4.838, 7.809, 23.682], [4.517, 2.563, 21.866], [8.345, 7.83, 20.054], [8.425, 0.823, 19.939], [8.44, 4.351, 20.049], [3.279, 4.49, 19.966], [3.17, 6.306, 17.985], [5.986, 2.562, 23.26], [9.76, 9.56, 21.874], [4.453, 4.371, 18.158], [0.783, 1.922, 17.707], [7.061, 2.604, 19.489], [4.839, 0.813, 23.682], [7.232, 6.07, 21.682], [5.985, 9.561, 23.263], [3.232, 2.67, 18.272], [3.471, 9.315, 18.197], [9.701, 0.704, 18.234], [0.736, 6.062, 23.256], [1.699, 2.38, 19.557], [1.934, 9.617, 19.514], [0.733, 9.49, 17.807], [3.398, 7.811, 22.151], [5.981, 6.062, 23.263], [0.572, 0.689, 19.851], [5.956, 7.794, 19.113], [8.645, 7.813, 22.164], [0.256, 4.08, 16.513], [7.231, 9.563, 21.678], [7.192, 6.155, 19.552], [4.515, 6.063, 21.863], [10.093, 4.315, 23.684], [8.336, 5.866, 17.936], [2.034, 7.814, 23.629], [5.522, 5.828, 17.097], [9.761, 6.065, 21.87], [1.941, 5.956, 19.612], [7.106, 9.586, 19.453], [3.163, 0.754, 19.927], [3.401, 4.312, 22.148], [7.227, 8.591, 15.044], [5.948, 4.48, 19.549], [1.988, 2.564, 21.665], [4.314, 8.49, 15.703], [2.034, 4.308, 23.622], [4.702, 7.721, 17.467], [3.403, 0.812, 22.148], [8.649, 4.313, 22.163], [10.094, 0.813, 23.682], [9.764, 2.565, 21.87], [0.74, 9.559, 23.255], [3.388, 0.818, 16.494], [8.651, 0.812, 22.16], [2.034, 0.809, 23.619], [0.547, 6.249, 18.129], [1.508, 5.788, 16.38], [1.985, 6.068, 21.669], [10.092, 7.81, 23.687], [7.236, 2.567, 21.676], [5.939, 0.831, 19.737], [1.131, 2.105, 14.539], [7.01, 0.008, 15.763], [1.876, 10.106, 14.309], [8.629, 2.643, 18.106], [8.966, 0.864, 16.092], [3.584, 1.682, 13.781], [2.009, 7.442, 15.473], [4.902, 5.253, 12.096], [2.272, 2.532, 16.263], [5.693, 2.624, 17.853], [10.056, 6.438, 15.594], [5.92, 9.987, 17.517], [6.411, 4.865, 15.138], [5.291, 3.736, 13.519], [3.467, 7.616, 13.942], [9.727, 2.583, 15.321], [9.472, 7.79, 17.303], [2.348, 9.51, 16.201]]}, "structure_after_r2SCAN": {"cell_angstrom": [10.5, 10.5, 29.0], "elements": "O O O O Si O O Si Si Si O O Si O O O O Si Si O O O O O Si Si O Si O O O O O Si Si Si O Si Si Si Si O O O O O O Si O O O O O O O O O O Si Si Si O O Si O O Si O O O Si O O O O O Hf O O Hf O O O O Hf O O O O O O O Hf O Hf O Hf O O Hf O O Hf Hf Hf Hf O Hf Hf O O Hf O O Hf O O O O O O Hf Hf O Hf O O O O O Hf Hf Hf O O Hf O Hf O O Hf O O O O O In O O O O O In In O O O Ca O In In Ca In", "tags": "1011010000011000100100010110010101111111100011011001010111101110100100012111122221221221111122111222111211122112121221212111211212122222122112221111111111111111111", "positions_angstrom": [[2.696, 7.158, 10.037], [8.428, 9.501, 7.46], [1.295, 2.485, 9.611], [1.577, 3.615, 12.022], [6.46, 1.243, 5.983], [6.026, 1.557, 14.658], [7.334, 5.438, 5.7], [0.918, 10.482, 6.498], [5.293, 10.36, 8.228], [8.407, 6.592, 6.159], [3.147, 2.494, 6.066], [2.783, 5.819, 12.791], [5.084, 2.128, 13.47], [2.041, 4.934, 6.037], [6.105, 4.55, 7.95], [6.341, 0.931, 7.576], [5.288, 0.202, 9.801], [0.314, 2.493, 8.31], [7.405, 8.448, 8.155], [2.312, 9.672, 9.929], [0.814, 1.424, 7.22], [8.409, 8.034, 5.328], [5.873, 8.886, 7.767], [6.457, 6.36, 11.242], [0.693, 5.272, 6.904], [6.01, 1.48, 10.479], [5.541, 1.582, 12.022], [3.574, 0.929, 6.112], [9.287, 2.164, 8.703], [4.32, 4.934, 10.226], [3.861, 0.274, 7.587], [4.861, 8.329, 10.399], [2.281, 0.068, 5.6], [0.79, 9.477, 9.328], [3.269, 8.538, 10.667], [1.376, 5.202, 12.199], [5.495, 6.747, 13.869], [1.203, 6.73, 9.64], [9.151, 1.312, 10.087], [9.327, 5.726, 14.162], [2.02, 1.078, 13.502], [7.872, 6.982, 7.651], [10.147, 10.115, 5.549], [5.003, 0.852, 5.314], [0.165, 5.412, 13.292], [0.239, 8.025, 9.787], [0.218, 3.897, 7.569], [6.871, 7.708, 13.676], [1.663, 1.1, 11.932], [9.927, 5.966, 6.133], [1.153, 6.205, 8.132], [6.713, 8.647, 12.365], [7.592, 0.254, 5.323], [5.547, 2.77, 9.659], [3.555, 4.084, 8.077], [7.61, 1.14, 10.471], [3.118, 8.764, 12.24], [8.078, 6.588, 13.59], [0.981, 2.366, 11.196], [6.264, 4.364, 6.318], [6.353, 7.916, 10.898], [10.152, 0.025, 9.868], [0.763, 5.675, 10.784], [4.898, 4.13, 8.991], [9.857, 2.175, 11.31], [6.743, 2.852, 5.869], [3.355, 4.049, 6.451], [8.543, 4.308, 14.518], [0.94, 9.397, 7.702], [4.732, 4.597, 5.763], [8.635, 9.6, 5.851], [7.423, 8.441, 9.783], [4.249, 9.684, 21.666], [8.204, 9.746, 17.761], [2.32, 7.912, 19.907], [2.914, 4.538, 16.094], [9.452, 4.533, 18.064], [7.018, 0.937, 23.426], [1.72, 9.682, 21.46], [0.478, 2.684, 23.048], [7.018, 7.94, 23.437], [0.464, 4.26, 19.388], [7.018, 4.432, 23.432], [4.575, 4.438, 23.474], [4.296, 0.989, 18.035], [4.575, 7.932, 23.477], [4.254, 2.686, 21.661], [8.118, 7.934, 19.844], [8.196, 0.935, 19.737], [8.223, 4.488, 19.829], [3.033, 4.615, 19.786], [2.948, 6.412, 17.815], [5.723, 2.684, 23.054], [9.497, 9.683, 21.669], [4.23, 4.491, 18.022], [0.611, 1.982, 17.508], [6.85, 2.72, 19.285], [4.576, 0.936, 23.477], [6.969, 6.192, 21.476], [5.722, 9.684, 23.058], [3.03, 2.788, 18.103], [3.244, 9.41, 18.034], [9.496, 0.807, 18.028], [0.473, 6.184, 23.05], [1.47, 2.486, 19.352], [1.689, 9.732, 19.314], [0.494, 9.588, 17.62], [3.135, 7.934, 21.945], [5.718, 6.185, 23.058], [0.332, 0.813, 19.678], [5.709, 7.923, 18.998], [8.382, 7.936, 21.959], [0.105, 4.145, 16.333], [6.968, 9.686, 21.472], [6.95, 6.264, 19.316], [4.252, 6.186, 21.658], [9.83, 4.438, 23.479], [8.1, 5.973, 17.692], [1.771, 7.937, 23.424], [5.362, 5.958, 17.049], [9.498, 6.188, 21.664], [1.691, 6.075, 19.409], [6.88, 9.704, 19.261], [2.926, 0.864, 19.724], [3.138, 4.435, 21.942], [7.229, 8.576, 15.015], [5.721, 4.577, 19.414], [1.725, 2.687, 21.46], [4.214, 8.618, 15.565], [1.772, 4.431, 23.417], [4.494, 7.842, 17.336], [3.14, 0.934, 21.943], [8.386, 4.436, 21.957], [9.831, 0.936, 23.477], [9.501, 2.688, 21.665], [0.477, 9.682, 23.05], [3.171, 0.906, 16.357], [8.388, 0.935, 21.954], [1.771, 0.932, 23.414], [0.314, 6.355, 17.925], [1.342, 5.887, 16.193], [1.722, 6.191, 21.464], [9.829, 7.932, 23.481], [6.974, 2.69, 21.471], [5.71, 0.96, 19.566], [1.006, 2.147, 14.354], [6.91, 0.012, 15.669], [1.756, 10.15, 14.151], [8.432, 2.753, 17.907], [8.85, 0.936, 15.913], [3.502, 1.75, 13.721], [1.902, 7.532, 15.328], [4.9, 5.296, 12.069], [2.108, 2.646, 16.071], [5.491, 2.753, 17.67], [9.933, 6.512, 15.427], [5.702, 10.062, 17.386], [6.325, 4.907, 15.133], [5.244, 3.774, 13.501], [3.432, 7.666, 13.849], [9.598, 2.644, 15.106], [9.224, 7.917, 17.002], [2.16, 9.584, 16.041]]}, "run_times": ["melt and quench of 2 cells with the learned potential PET-MAD, 64 runs (163 atoms): 2,152 to 5,158 s each on 4 vCPUs (AMD EPYC, Intel Xeon).", "r²SCAN relaxation, 127 runs (163 atoms): 127 to 1,056 s each on 16 vCPUs (AMD EPYC, Intel Xeon).", "HSE06 single point, 4 runs (163 atoms): 449 to 488 s each on 16 vCPUs (AMD EPYC)."]}